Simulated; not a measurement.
{"formula": "Pr2Zn3Ge6", "space_group": "Cmcm", "property": "electric field gradients and quadrupole couplings", "method": {"name": "r²SCAN", "program": "our DFT code", "known_error": "In our tests on 74 crystals, 83 quadrupole couplings of various elements lay typically 10% from the measured ones, and within 25% four times in five, though small ones can be far off."}, "notes": ["The gradients are for atoms at rest. Vzz is the tensor's principal value of largest size. A coupling is the size of eQVzz/h, for the isotope's tabulated quadrupole moment Q (Stone, IAEA, INDC(NDS)-0833, 2021). A site's number counts its element's sites in the structure's order.", "In our tests on five metals of lanthanides with 4f in the core, each relaxed in both codes, our DFT code's and VASP's gradients at atoms other than the lanthanide and Pt differed by up to a quarter, and small ones and their asymmetries by more.", "Any hyperfine field from the 4f moments of Pr is left out.", "The remaining notes are on the crystal's structure and ground state.", "Pr is calculated as trivalent, with its 4f electrons held in the core, so their moment and levels are left out. Its PAW file is pslibrary's, regenerated with an added f projector that was set by agreement with VASP."], "caution": "Some of these results are doubtful; see the notes after them.", "structure": {"cell": {"a": 5.947, "b": 24.831, "c": 5.941}, "sites": [["Pr", "4c", 0, 0.1065, 0.25], ["Pr", "4c", 0, 0.3937, 0.25], ["Zn", "4c", 0, 0.6605, 0.25], ["Zn", "8e", 0.2383, 0, 0], ["Ge", "4c", 0, 0.5584, 0.25], ["Ge", "4c", 0, 0.9339, 0.25], ["Ge", "16h", 0.2143, 0.2017, 0.5355]], "relaxed_in": "r²SCAN", "starting_structure": "a measured one from the Crystallography Open Database"}, "values": {"sites": {"Pr1": {"Vzz_1e21_V_per_m2": null}, "Pr2": {"Vzz_1e21_V_per_m2": null}, "Zn1": {"Vzz_1e21_V_per_m2": 1.54, "asymmetry": 0.03, "Vzz_axis": "along b (towards a neighbouring Ge)", "isotope": "67Zn", "quadrupole_coupling_size_MHz": 4.53, "highest_NQR_line_MHz": 1.36}, "Zn2": {"Vzz_1e21_V_per_m2": -2.21, "asymmetry": 0.12, "Vzz_axis": "at 60° to its shortest bond (to Ge)", "isotope": "67Zn", "quadrupole_coupling_size_MHz": 6.51, "highest_NQR_line_MHz": 1.95}, "Ge1": {"Vzz_1e21_V_per_m2": 3.3, "asymmetry": 0.45, "isotope": "73Ge", "quadrupole_coupling_size_MHz": 15.6, "highest_NQR_line_MHz": 2.56}, "Ge2": {"Vzz_1e21_V_per_m2": 5.32, "asymmetry": 0.27, "isotope": "73Ge", "quadrupole_coupling_size_MHz": 25.2, "highest_NQR_line_MHz": 4.18}, "Ge3": {"Vzz_1e21_V_per_m2": -5.8, "asymmetry": 0.11, "isotope": "73Ge", "quadrupole_coupling_size_MHz": 27.5, "highest_NQR_line_MHz": 4.58}}}, "ground_state": {"method": "r²SCAN", "program": "our DFT code", "energy_above_hull_meV_per_atom": 4, "magnetic_order_without_4f_moments": "none"}, "notes_on_the_results": {"notes": ["In 10²¹ V/m², Vzz comes out as +3.18 (asymmetry 0.92) at Pr1 and +3.71 (asymmetry 0.74) at Pr2. That isn't given as a value, since the 4f electrons are frozen as a round shell, which leaves out their own gradient.", "At Ge1, Ge2 and Ge3, a coarser mesh of k-points may change the gradient by up to a quarter, or by 0.04 × 10²¹ V/m² where it is small.", "Where the asymmetry is near 1, Vzz's sign and axis say little."]}, "run_times": {"this_property": ["Our DFT code, r²SCAN single point with electric field gradients, 2 runs (22 atoms): 26 s (196 k-points) and 51 s (448 k-points) on 16 vCPUs (AMD EPYC)."]}}